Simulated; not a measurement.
{"material": "amorphous Dy₀.₉Si₀.₁O₁.₃₃N₀.₁₅ on 4H-SiC", "family": "amorphous insulators on GaN and silicon carbide", "design": {"channel": "4H-SiC", "host": "Dy", "guest": "Si", "share": 0.1, "nitrogen": 0.1}, "what": "one cell of amorphous Dy₀.₉Si₀.₁O₁.₃₃N₀.₁₅", "formula": "Dy36N6O53Si4", "method": "Quenched from the melt with the learned potential PET-MAD, which also gave the vibrations, and relaxed with its cell in r²SCAN (our DFT code). The gap with vibrations is from one snapshot, so its difference from the gap at rest is noisy. A gap is at Γ. It passes over one filled level for every 20 anions, and up to as many empty ones that are spread over fewer than ten atoms. The optical permittivity is from r²SCAN in VASP.", "check_against_measurements": {"summary": "Barriers for holes were compared with 18 photoemission values from three groups, mostly of simple oxides on GaN. A change of insulator within one group's values was 0.63 eV off, against 1.03 eV for predicting no change, but among the metal oxides alone it was hardly better than predicting no change. Barriers for electrons failed the same check (1.6 eV off, no better than no change), and oxynitrides, the interface's own dipole and the other properties are unchecked.", "properties": {"barrier for holes": {"bar": "missed, with an error in a change of 0.63 eV, where 0.5 was allowed and predicting no change gives 1.03", "least_change_taken_as_resolved": "0.65 eV"}}, "failed": {"barrier for electrons": "an error in a change of 1.63 eV, against a bar of 0.50 and 1.60 for predicting no change"}}, "known_limit": "Against 12 measured cases on GaN and SiC, ten of this method's conduction edges were within about 0.8 eV, as often high as low. MgO's was about 3 eV too low, and that of an oxide of Al and Ti 1.5 eV too high. So a change in the barrier for electrons between insulators was no better than predicting none. Where our DFT code holds a lanthanide's 4f shell in the core, it uses pslibrary's PAW files with an added f projector. That projector was set by agreement with VASP, so a repeat in VASP isn't wholly independent.", "caveats": ["The learned potential treated Dy as Y. DFT has Dy with its 4f shell in the core, so the edges leave out any 4f levels.", "By our own rule, a cell is partly crystallised if its cations' strongest Bragg peak is over half a perfect crystal's. Glassy ones have 0.15 to 0.4 of it, and some lie between.", "The hybrid's gaps of these glasses can miss those of real films by about 2 eV either way. Silica's is 9.9 eV against a measured 8.9 (Afanas'ev and Stesmans, 2000), and MgO's barriers on GaN are 2.3 eV for holes and 0.1 for electrons, against a measured 1.2 and 2.8 (Supardan and colleagues, 2019)."], "quench_ps": 13.8, "partly_crystallised": false, "density_g_cm3": 7.903, "optical_permittivity_zz": 3.969, "gap_ev": {"r2scan": 3.066, "hse06": 3.952, "dielectric_dependent_pbe0": 4.7, "dielectric_dependent_pbe0_with_vibrations": 4.542}, "cations": {"Dy": {"anions_around": 6.444, "median_bond_angstrom": 2.312}, "Si": {"anions_around": 4.0, "median_bond_angstrom": 1.674}}, "largest_force_left_ev_angstrom": 0.19, "structure_from_learned_potential": {"lattice_angstrom": [[11.418, 0.0, 0.0], [0.0, 11.418, 0.0], [0.0, 0.0, 11.418]], "sites_fractional": [["Dy", 0.4357, 0.5662, 0.3638], ["Dy", 0.8607, 0.8476, 0.3352], ["O", 0.0613, 0.577, 0.4878], ["Dy", 0.9102, 0.466, 0.3917], ["Dy", 0.2449, 0.1704, 0.0783], ["O", 0.1478, 0.8233, 0.4737], ["Dy", 0.33, 0.0424, 0.6374], ["Dy", 0.6061, 0.0774, 0.2338], ["O", 0.9656, 0.0098, 0.3876], ["O", 0.3385, 0.3412, 0.5928], ["Dy", 0.0571, 0.1788, 0.3682], ["N", 0.8786, 0.2649, 0.342], ["Si", 0.0044, 0.7871, 0.8522], ["Dy", 0.0976, 0.2482, 0.6583], ["O", 0.0158, 0.7842, 0.2283], ["O", 0.7022, 0.9628, 0.3605], ["O", 0.082, 0.7773, 0.7245], ["Dy", 0.263, 0.7503, 0.6224], ["O", 0.7274, 0.381, 0.8422], ["O", 0.6719, 0.4839, 0.0254], ["Dy", 0.2116, 0.941, 0.8836], ["Dy", 0.8191, 0.311, 0.6856], ["Si", 0.5813, 0.1104, 0.6433], ["O", 0.5826, 0.9837, 0.0633], ["O", 0.4818, 0.1143, 0.5391], ["O", 0.1046, 0.4493, 0.7051], ["N", 0.9275, 0.1422, 0.6266], ["O", 0.551, 0.4859, 0.5402], ["Dy", 0.7548, 0.8516, 0.6921], ["O", 0.7182, 0.4359, 0.2962], ["Dy", 0.3227, 0.6393, 0.1096], ["O", 0.7982, 0.6618, 0.6969], ["Dy", 0.8204, 0.3038, 0.0032], ["O", 0.5807, 0.6993, 0.3699], ["Dy", 0.5241, 0.3631, 0.1512], ["Dy", 0.9795, 0.5937, 0.6564], ["Dy", 0.0339, 0.9538, 0.5717], ["Dy", 0.5116, 0.3024, 0.4846], ["O", 0.8531, 0.9503, 0.1543], ["Dy", 0.6858, 0.6116, 0.2139], ["O", 0.6603, 0.7983, 0.8688], ["O", 0.65, 0.2347, 0.6321], ["Dy", 0.1319, 0.4227, 0.1704], ["Dy", 0.0425, 0.9442, 0.1217], ["Dy", 0.5517, 0.8745, 0.4555], ["Dy", 0.1313, 0.6788, 0.3374], ["O", 0.7824, 0.1154, 0.9272], ["O", 0.9603, 0.6429, 0.8689], ["O", 0.1511, 0.0611, 0.7342], ["O", 0.7896, 0.7037, 0.0712], ["O", 0.0047, 0.5449, 0.2466], ["O", 0.206, 0.3364, 0.9985], ["N", 0.8968, 0.8899, 0.8334], ["O", 0.22, 0.001, 0.1873], ["O", 0.4582, 0.9677, 0.3005], ["O", 0.8091, 0.651, 0.3718], ["Dy", 0.0886, 0.441, 0.8991], ["Dy", 0.8019, 0.0967, 0.4697], ["O", 0.3518, 0.0406, 0.966], ["O", 0.0893, 0.075, 0.9808], ["Dy", 0.6916, 0.6165, 0.533], ["O", 0.5143, 0.336, 0.9368], ["N", 0.2506, 0.5252, 0.2922], ["O", 0.507, 0.0888, 0.7613], ["O", 0.9526, 0.4372, 0.0357], ["Si", 0.6096, 0.4346, 0.9051], ["Si", 0.7456, 0.2917, 0.2851], ["O", 0.3442, 0.6425, 0.7633], ["O", 0.3367, 0.8846, 0.7502], ["O", 0.6562, 0.2142, 0.3768], ["O", 0.8436, 0.4658, 0.5769], ["O", 0.1585, 0.2457, 0.2303], ["O", 0.4563, 0.377, 0.3284], ["O", 0.3711, 0.8899, 0.5239], ["O", 0.567, 0.5464, 0.8271], ["O", 0.4948, 0.5647, 0.1719], ["O", 0.5915, 0.7648, 0.6164], ["Dy", 0.2113, 0.4475, 0.4787], ["Dy", 0.4191, 0.4967, 0.681], ["O", 0.3919, 0.7788, 0.9953], ["O", 0.9653, 0.2875, 0.8253], ["O", 0.1901, 0.0771, 0.4946], ["N", 0.0831, 0.8156, 0.9753], ["Dy", 0.5244, 0.1331, 0.9525], ["O", 0.0717, 0.3242, 0.4871], ["Dy", 0.757, 0.9204, 0.9983], ["Dy", 0.9862, 0.6518, 0.0818], ["Dy", 0.3954, 0.9202, 0.1216], ["Dy", 0.4734, 0.7642, 0.824], ["N", 0.6956, 0.2501, 0.1505], ["O", 0.3288, 0.5946, 0.5314], ["O", 0.867, 0.8648, 0.5371], ["O", 0.6695, 0.0072, 0.6051], ["Dy", 0.9525, 0.0866, 0.8386], ["O", 0.4464, 0.1864, 0.127], ["O", 0.1607, 0.5698, 0.0385], ["Dy", 0.2685, 0.9396, 0.3677], ["Dy", 0.7554, 0.6349, 0.8886], ["O", 0.2984, 0.7742, 0.2443]]}, "structure_after_r2scan": {"lattice_angstrom": [[11.483, 0.243, 0.033], [0.243, 11.232, 0.372], [0.033, 0.372, 11.249]], "sites_fractional": [["Dy", 0.4185, 0.5847, 0.3623], ["Dy", 0.8756, 0.8369, 0.3625], ["O", 0.0065, 0.5624, 0.5122], ["Dy", 0.8989, 0.4628, 0.3994], ["Dy", 0.2285, 0.1653, 0.0868], ["O", 0.1155, 0.7976, 0.4959], ["Dy", 0.3246, 0.0605, 0.6084], ["Dy", 0.6731, 0.0511, 0.2288], ["O", 0.9426, 0.0161, 0.4098], ["O", 0.3019, 0.2751, 0.5761], ["Dy", 0.0416, 0.1717, 0.349], ["N", 0.9071, 0.3031, 0.239], ["Si", 0.0233, 0.8028, 0.8615], ["Dy", 0.1126, 0.278, 0.6341], ["O", 0.0442, 0.7978, 0.2534], ["O", 0.7109, 0.9428, 0.4046], ["O", 0.1118, 0.8121, 0.7393], ["Dy", 0.2709, 0.7597, 0.623], ["O", 0.7263, 0.3479, 0.8656], ["O", 0.6561, 0.4949, 0.0219], ["Dy", 0.2485, 0.9241, 0.8931], ["Dy", 0.8101, 0.3103, 0.6931], ["Si", 0.5731, 0.113, 0.6684], ["O", 0.6061, 0.9954, 0.0487], ["O", 0.5141, 0.0715, 0.5467], ["O", 0.1742, 0.4327, 0.7239], ["N", 0.9269, 0.1524, 0.6273], ["O", 0.5146, 0.5004, 0.5336], ["Dy", 0.7497, 0.842, 0.7087], ["O", 0.7035, 0.4292, 0.2937], ["Dy", 0.2969, 0.6434, 0.1053], ["O", 0.8035, 0.6442, 0.6961], ["Dy", 0.8572, 0.2947, 0.0219], ["O", 0.5667, 0.7049, 0.3682], ["Dy", 0.5184, 0.3812, 0.1424], ["Dy", 0.9802, 0.6841, 0.6416], ["Dy", 0.0396, 0.977, 0.5927], ["Dy", 0.6013, 0.3435, 0.4639], ["O", 0.8262, 0.9283, 0.1817], ["Dy", 0.6793, 0.6213, 0.2201], ["O", 0.67, 0.7856, 0.8799], ["O", 0.6417, 0.2353, 0.6297], ["Dy", 0.0937, 0.4136, 0.1739], ["Dy", 0.0164, 0.9599, 0.1073], ["Dy", 0.5317, 0.8846, 0.4478], ["Dy", 0.1254, 0.6331, 0.3769], ["O", 0.8772, 0.0968, 0.9964], ["O", 0.9818, 0.6606, 0.8552], ["O", 0.1614, 0.0762, 0.7234], ["O", 0.7963, 0.7098, 0.0761], ["O", 0.9942, 0.5573, 0.2581], ["O", 0.0991, 0.3038, 0.0187], ["N", 0.9093, 0.9017, 0.8339], ["O", 0.1338, 0.0417, 0.2194], ["O", 0.5034, 0.9797, 0.273], ["O", 0.7923, 0.6486, 0.3816], ["Dy", 0.0743, 0.4539, 0.8881], ["Dy", 0.7866, 0.0764, 0.5151], ["O", 0.3611, 0.0269, 0.0094], ["O", 0.1242, 0.0564, 0.9695], ["Dy", 0.6698, 0.6148, 0.5482], ["O", 0.5005, 0.3618, 0.9246], ["N", 0.2475, 0.5156, 0.2719], ["O", 0.4772, 0.1271, 0.7711], ["O", 0.9147, 0.4864, 0.007], ["Si", 0.6136, 0.437, 0.8981], ["Si", 0.7613, 0.2954, 0.2534], ["O", 0.3586, 0.6281, 0.7473], ["O", 0.3588, 0.8889, 0.7352], ["O", 0.7217, 0.2051, 0.3712], ["O", 0.762, 0.4284, 0.5403], ["O", 0.1907, 0.2559, 0.2515], ["O", 0.4616, 0.375, 0.3357], ["O", 0.3436, 0.892, 0.4916], ["O", 0.6053, 0.5515, 0.8027], ["O", 0.486, 0.5851, 0.1706], ["O", 0.588, 0.7776, 0.6243], ["Dy", 0.2785, 0.3397, 0.3818], ["Dy", 0.3508, 0.4682, 0.6585], ["O", 0.3851, 0.7778, 0.9766], ["O", 0.9669, 0.3083, 0.8091], ["O", 0.1726, 0.0673, 0.4765], ["N", 0.0966, 0.8116, 0.991], ["Dy", 0.5043, 0.1556, 0.966], ["O", 0.074, 0.3353, 0.4474], ["Dy", 0.7696, 0.9073, 0.9931], ["Dy", 0.9898, 0.6635, 0.09], ["Dy", 0.4487, 0.8891, 0.121], ["Dy", 0.4906, 0.7389, 0.8103], ["N", 0.6842, 0.2484, 0.1386], ["O", 0.2834, 0.5938, 0.5122], ["O", 0.8871, 0.8496, 0.5712], ["O", 0.686, 0.0249, 0.6969], ["Dy", 0.9879, 0.1021, 0.8379], ["O", 0.4037, 0.241, 0.1009], ["O", 0.1496, 0.5504, 0.0357], ["Dy", 0.2052, 0.907, 0.3509], ["Dy", 0.7799, 0.6096, 0.9035], ["O", 0.3147, 0.7812, 0.2408]]}, "run_times": ["r²SCAN and HSE06 on the channel's crystal in our DFT code (8 atoms): 8 s on 16 vCPUs (Intel Xeon).", "melt, quench and vibrations of the glass with PET-MAD, 6 runs (99 atoms): 1,351 to 1,722 s each on 4 vCPUs (AMD EPYC).", "r²SCAN relaxation of the glass in our DFT code, 6 runs (99 atoms): 320 to 994 s each on 16 vCPUs (Intel Xeon).", "levels of the glass in our DFT code, once with HSE06 and twice with dielectric-dependent PBE0, 6 runs (99 atoms): 494 to 2,097 s each on 16 vCPUs (Intel Xeon).", "melt and quench of the insulator on the channel with PET-MAD, 10 runs (276 atoms): 872 to 1,793 s each on 16 vCPUs (AMD EPYC, Intel Xeon).", "r²SCAN relaxation of the stack in our DFT code, 10 runs (372 atoms): 273 to 887 s each on 16 vCPUs (AMD EPYC, Intel Xeon)."]}